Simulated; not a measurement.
{"formula": "RbInP2Se7", "space_group": "C2", "property": "electric field gradients and quadrupole couplings", "method": {"name": "r²SCAN+rVV10", "program": "dft", "known_error": "In our tests on 74 crystals, 83 quadrupole couplings of various elements lay typically 10% from the measured ones, and within 25% four times in five, though small ones can be far off."}, "notes": ["The gradients are for atoms at rest. Vzz is the tensor's principal value of largest size. A coupling is the size of eQVzz/h, for the isotope's tabulated quadrupole moment Q (Stone, IAEA, INDC(NDS)-0833, 2021). A site's number counts its element's sites in the structure's order.", "Spin–orbit coupling is left out, which can move the gradients at and beside In. In our tests it moved some heavy elements' by next to nothing, and Bi's in Bi₂Se₃ by over half.", "The remaining notes are on the crystal's structure and ground state.", "The gap in r²SCAN+rVV10 is typically 20 to 30% too narrow, by our tests."], "caution": "Some of these results are doubtful; see the notes after them.", "structure": {"cell": {"a": 9.275, "b": 10.407, "c": 6.829, "beta": 101.33}, "sites": [["Rb", "2a", 0, 0, 0], ["In", "2b", 0, 0.5018, 0.5], ["P", "4c", 0.204, 0.1616, 0.5865], ["Se", "2b", 0, 0.031, 0.5], ["Se", "4c", 0.1563, 0.5347, 0.2023], ["Se", "4c", 0.1558, 0.3284, 0.7578], ["Se", "4c", 0.1998, 0.6925, 0.676]], "relaxed_in": "r²SCAN+rVV10", "starting_structure": "a calculated one from the Alexandria database"}, "values": {"sites": {"Rb": {"Vzz_1e21_V_per_m2": 3.13, "asymmetry": 0.99, "isotope": "87Rb", "quadrupole_coupling_size_MHz": 10.1, "highest_NQR_line_MHz": 5.82}, "In": {"Vzz_1e21_V_per_m2": -2.48, "asymmetry": 0.36, "Vzz_axis": "at 53° to its shortest bond (to Se)", "isotope": "115In", "quadrupole_coupling_size_MHz": 46.3, "highest_NQR_line_MHz": 7.63}, "P": {"Vzz_1e21_V_per_m2": 2.69, "asymmetry": 0.16}, "Se1": {"Vzz_1e21_V_per_m2": -49.7, "asymmetry": 0.48}, "Se2": {"Vzz_1e21_V_per_m2": 44.0, "asymmetry": 0.5}, "Se3": {"Vzz_1e21_V_per_m2": 43.7, "asymmetry": 0.56}, "Se4": {"Vzz_1e21_V_per_m2": 46.7, "asymmetry": 0.46}}}, "ground_state": {"method": "r²SCAN+rVV10", "program": "dft", "energy_above_hull_meV_per_atom": 30, "magnetic_order": "none"}, "notes_on_the_results": {"notes": ["By Löwdin's projections, In's p orbital along the axis of Vzz holds 0.55 electrons, and the two across it 0.53 each on average. These counts move charge from anions to cations, so they compare only between sites with like neighbours, and to about 0.03 electron. In our tests an imbalance of under 0.2 electron followed the gradient poorly.", "Where the asymmetry is near 1, Vzz's sign and axis say little."]}, "run_times": {"this_property": ["r²SCAN+rVV10 single point with electric field gradients (11 atoms, 128 k-points): 12 s on 16 vCPUs (AMD EPYC).", "r²SCAN+rVV10 single point (11 atoms, 128 k-points): 28 s on 16 vCPUs (Intel Xeon).", "Together these used 11 vCPU-minutes."]}}